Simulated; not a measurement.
{"formula": "Mn3Pt", "space_group": "P-4m2", "property": "surface energy and work function", "of": {"face": "(1 1 1)", "termination": "Mn3Pt, with Mn3Pt at 2.24 Å beneath it as cut"}, "method": {"name": "r²SCAN on a slab", "program": "dft", "known_error": "In our r²SCAN tests on four faces of Fe and Ni, work functions were 0.25 to 1.0 eV too low, and Fe's mean surface energy matched measurement; other magnets' are untested."}, "notes": ["The slab was started in the crystal's magnetic order, and no other was tried at the face.", "The surface stress is rough: in our test on one face of a metal, it went from 0.8 to 1.9 N/m with the mesh and the thickness.", "The moments are sizes, for each element's outermost atoms, however deep those lie. Each is within a sphere whose radius is about 0.4 of its atom's shortest bond, so a change in that bond at the face changes the value by that alone.", "The cut breaks 23.0 Mn–Mn (2.70 to 2.82 Å) and 23.0 Mn–Pt (2.69 to 2.82 Å) bonds per nm², for the two new faces together.", "The slab is bare and stoichiometric. A learned potential (PET-OMat) chose its cut and starting positions, from which r²SCAN relaxed it. A reconstruction may have been missed, and no other thickness was tried.", "The values leave out spin–orbit coupling.", "The remaining notes are on the crystal's structure and ground state.", "r²SCAN can give a metal moments that are too large, or that the real one lacks, and can choose the wrong order.", "r²SCAN's large moments on Mn made several metals' volumes over 5% too large in our tests."], "caution": "The crystal's structure or ground state is in some doubt; see the notes after the results.", "structure": {"cell": {"a": 3.807, "c": 4.023}, "sites": [["Mn", "1a", 0, 0, 0], ["Mn", "2g", 0, 0.5, 0.4818], ["Pt", "1b", 0.5, 0.5, 0]], "relaxed_in": "r²SCAN", "starting_structure": "a measured one from the Crystallography Open Database", "slab": {"atoms": 40, "thickness_A": 11.2, "surface_cell": {"a": 5.38, "b": 9.68, "gamma": 90.0}}}, "values": {"surface_energy_J_per_m2": 1.66, "work_function_eV": 4.48, "tensile_surface_stress_averaged_over_directions_N_per_m": 1.2, "outer_atoms_move_out_from_slab_middle_A": {"Mn": 0.04, "Pt": -0.1}, "moment_within_spheres_of_topmost_atoms_μB": {"Mn": 4.08}, "their_moment_within_spheres_in_the_crystal_μB": {"Mn": 3.85}}, "ground_state": {"method": "r²SCAN", "program": "dft", "energy_above_hull_meV_per_atom": 0, "magnetic_order": "antiferromagnetic"}, "notes_on_the_results": {"notes": ["The remaining notes are on the crystal's structure and ground state.", "The crystal's relaxation began in space group Pm-3m with 4 atoms in the primitive cell, and didn't keep that symmetry.", "Learned potentials relaxed some other structures of this formula and put them higher, and DFT didn't calculate them, so one may still be lower."]}, "run_times": {"this_property": ["The learned potential PET-OMat, first guess at the structure, which DFT may not use (8 atoms): 9 s on 4 vCPUs (AMD EPYC).", "The learned potential PET-OMat, screening and relaxations of candidate slabs, 3 runs (at most 96 atoms): from 25 s (1 face) to 2.8 min (13 faces) on 16 vCPUs, summing to 3.7 min.", "r²SCAN relaxation in a fixed cell, 3 runs (spin-polarised, cell with vacuum): from 2.9 min (16 atoms, 100 k-points, 4 steps) to 11 min (40 atoms, 28 k-points, 5 steps) on 16 vCPUs (AMD EPYC), summing to 25 min.", "r²SCAN single point, 6 runs (spin-polarised): from 44 s (8 atoms, 2,025 k-points) to 15 min (40 atoms, 66 k-points, cell with vacuum) on 16 vCPUs, summing to 28 min.", "Together these used 15 vCPU-hours.", "These runs were for 3 cuts of its faces together."]}}